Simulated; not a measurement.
{"formula": "Ca3Sn2O7", "space_group": "Cmc2_1", "property": "Seebeck coefficient against doping and temperature", "of": {"carriers": "electrons"}, "method": {"name": "Boltzmann equation at a constant relaxation time, on r²SCAN's bands with spin–orbit coupling", "program": "The DFT code and BoltzTraP2 26.3.1", "known_error": "In our only tests with gaps over 1 eV in r²SCAN, on three oxides and TiCoSb, whose gaps reach 2.2 eV, it fell short of all 14 measured coefficients, typically by a third. Our checks add no k-points between the lines that a note describes, so a value can occasionally be off by several times what they show, above all where many bands cross near an edge, as in a supercell."}, "notes": ["Each mass is that of one parabolic band with as many electrons and the same conductivity or Seebeck coefficient.", "The values without an axis are for grains of all orientations side by side.", "While one sign of carrier conducts, the coefficient depends on how the relaxation time changes with energy, and not on its length. The second set of values has scattering in proportion to the density of states, which in doped crystals missed measurements by more, nearly always falling short, and sometimes had the wrong sign.", "The highest power factor is sought among the dopings of 10¹⁷ to 10²¹ per cm³ that give the coefficient the carriers' own sign, and leave the Fermi level within 0.5 eV of the gap.", "Doping only moves the Fermi level in the static crystal's bands, which is crude at 10²¹ per cm³. Phonon drag and polarons are left out, and whether the crystal can be so doped or so heated isn't calculated.", "The remaining notes are on the crystal's structure and ground state.", "The gap in r²SCAN is typically 20 to 30% too narrow, by our tests."], "caution": "Some of these results are doubtful; see the notes after them.", "structure": {"cell": {"a": 19.661, "b": 5.561, "c": 5.72}, "sites": [["Ca", "4a", 0, 0.2362, 0], ["Ca", "8b", 0.1916, 0.2416, 0.1119], ["Sn", "8b", 0.1003, 0.2512, 0.555], ["O", "4a", 0, 0.3542, 0.5934], ["O", "8b", 0.0783, 0.0521, 0.255], ["O", "8b", 0.1212, 0.4483, 0.8524], ["O", "8b", 0.2003, 0.16, 0.5185]], "relaxed_in": "r²SCAN", "starting_structure": "a calculated one from the Materials Project"}, "values": {"net_doping_per_cm3": [1e+18, 1e+19, 1e+20, 1e+21], "seebeck_coefficient_microvolt_per_K": {"300 K": [-391, -202, -63, null], "600 K": [-482, -287, -117, null], "900 K": [-537, -340, -158, null]}, "seebeck_coefficient_with_scattering_by_density_of_states_microvolt_per_K": {"300 K": [-345, -159, -36, null], "600 K": [-431, -237, -74, null], "900 K": [-482, -286, -109, null]}, "seebeck_coefficient_by_axis_microvolt_per_K": {"a": {"300 K": [-388, -198, -57, null], "600 K": [-472, -277, -100, null], "900 K": [-516, -318, -129, null]}, "b": {"300 K": [-392, -203, -66, null], "600 K": [-486, -291, -122, null], "900 K": [-543, -346, -166, null]}, "c": {"300 K": [-392, -203, -65, null], "600 K": [-486, -291, -122, null], "900 K": [-544, -347, -167, null]}}, "conductivity_over_relaxation_time_1e18_per_ohm_m_s": {"300 K": [0.061, 0.61, 5.6, null], "600 K": [0.058, 0.58, 5.4, null], "900 K": [0.055, 0.55, 5.2, null]}, "conductivity_over_relaxation_time_by_axis_1e18_per_ohm_m_s": {"a": {"300 K": [0.049, 0.48, 4.1, null], "600 K": [0.044, 0.44, 3.8, null], "900 K": [0.039, 0.38, 3.3, null]}, "b": {"300 K": [0.065, 0.64, 6.1, null], "600 K": [0.062, 0.62, 6.0, null], "900 K": [0.06, 0.6, 5.8, null]}, "c": {"300 K": [0.071, 0.71, 6.7, null], "600 K": [0.069, 0.68, 6.6, null], "900 K": [0.066, 0.66, 6.4, null]}}, "fermi_level_above_the_conduction_band_bottom_eV": {"300 K": [-0.05, 0.02, 0.16, null], "600 K": [-0.16, -0.03, 0.15, null], "900 K": [-0.29, -0.11, 0.12, null]}, "conductivity_mass_in_electron_masses": {"300 K": [0.46, 0.46, 0.5, null], "600 K": [0.48, 0.49, 0.52, null], "900 K": [0.51, 0.51, 0.54, null]}, "seebeck_mass_in_electron_masses": {"300 K": [0.45, 0.45, 0.47, null], "600 K": [0.46, 0.46, 0.47, null], "900 K": [0.47, 0.47, 0.47, null]}, "highest_power_factor_over_relaxation_time_1e10_W_per_m_K2_s": {"300 K": 2.8, "600 K": 7.6, "900 K": 13}, "doping_at_that_power_factor_per_cm3": {"300 K": 3e+19, "600 K": 7e+19, "900 K": 1e+20}, "seebeck_coefficient_at_that_power_factor_microvolt_per_K": {"300 K": -133, "600 K": -139, "900 K": -145}, "gap_of_these_bands_eV": 3.5}, "ground_state": {"method": "r²SCAN", "program": "dft", "energy_above_hull_meV_per_atom": 25, "magnetic_order": "none"}, "notes_on_the_results": {"notes": ["The bands have a gap of 3.50 eV, against a gap of 3.50 eV without spin–orbit coupling.", "Within 0.3 eV of their bottom, the conduction bands have minima at Γ (one valley).", "The sums count the calculated bands' states within 1.2 eV of the band edges, with BoltzTraP2's limit on the Fermi function's argument (fd._FD_XMAX) set to 60. For the second set, our script finds the mean squared velocity at each energy in bins of 0.005 meV, on up to eight randomly shifted k-meshes.", "BoltzTraP2 interpolated the bands from 225 k-points that symmetry leaves distinct, and misses further points near the edges by about 3 meV. The crystal's lattice planes lie up to 9.8 Å apart, so each k-point near a band edge was put on a line of 16 across the zone, at right angles to those planes. As a check, the sums were repeated with lines of half as many, and with a Fourier series that is smoother from one line to the next, each time with other random shifts. That changes the given tables of Seebeck coefficients and conductivities by 1% or less, with a coefficient's size taken as at least 86 μV/K and at most 500.", "A null Seebeck coefficient at one doping is where the Fermi level would lie over 0.5 eV beyond the gap, which wasn't calculated.", "The remaining notes are on the crystal's structure and ground state.", "Learned potentials relaxed some other structures of this formula and put them higher, and DFT didn't calculate them, so one may still be lower."]}, "run_times": {"this_property": ["r²SCAN+SOC single point with band energies, 3 runs (24 atoms, 36 k-points): from 31 s (bands at 9 k-points) to 86 s (bands at 64 k-points) on 16 vCPUs (AMD EPYC), summing to 2.9 min.", "r²SCAN+SOC single point with band energies (24 atoms, 36 k-points, bands at 161 k-points): 12 min on 16 vCPUs (Intel Xeon).", "BoltzTraP2, band interpolation and Boltzmann transport, 3 runs (24 atoms, 48 bands): from 64 s (129 irreducible k-points) to 74 s (225 irreducible k-points) on 4 vCPUs (AMD EPYC), summing to 3.4 min.", "BoltzTraP2, band interpolation and search for valleys (24 atoms, 48 bands, 70 irreducible k-points): 5 s on 4 vCPUs (AMD EPYC).", "Together these used 4.1 vCPU-hours."]}}